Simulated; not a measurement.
{"subject": "Diffusion of one O adatom on bare TaC(100)", "series": ["Adatoms on bare TaC(100), in which the adatom changes", "O adatoms on bare faces of compounds and semiconductors, in which the substrate changes"], "substrate": "The cell has Ta₃₆C₃₆ and one adatom, in 9.45 × 9.45 Å at 90°, and is 22.2 Å high. The slab was cut from the bulk crystal, with 4 atomic layers. The lowest 2 are held at the bulk's places. Its lattice constants are r²SCAN+rVV10's. The clean slab was relaxed in each semilocal method, also from one random shake, which found nothing lower by over 0.02 eV.", "method": {"r²SCAN+rVV10": "Plane-wave PAW in the DFT code, with a cutoff of 570 eV (the middle of a smooth one), 4 × 4 k-points shifted off Γ, Gaussian smearing of 0.15 eV extrapolated to zero, and a dipole correction. Sites and saddles were run without spin, unless a test of each found a lower magnetic state. Each site and saddle is converged to 0.03 eV/Å on DFT's own forces, and each saddle's DFT curvature along its path is negative or nearly zero, unless a doubt says otherwise. Forces had an SCF tolerance of 1e-6 eV an atom, which is looser than the default. Each energy had the default, and the program's search for lower electronic states.", "rev-vdW-DF2": "Converged in the same way in the same cell, with a cutoff of 510 eV. Its points began at r²SCAN+rVV10's, and it had no search of its own for other sites or paths.", "RPBE": "Converged in the same way in the same cell, with a cutoff of 510 eV. Its points began at r²SCAN+rVV10's, and it had no search of its own for other sites or paths.", "search": "The learned potential PET-MAD-S v1.6.0, corrected to this case's 19 r²SCAN+rVV10 points, proposed the structures. From 6 unlike places it found 3 sites and traced 3 paths between sites. Exchange with the surface's atoms isn't covered. Every energy here is DFT's, but which sites a saddle joins, and the stability of each point in other directions, rest on that corrected potential.", "left_out": "The energies have no zero-point or thermal part, and no spin–orbit coupling. The cell is neutral, and the surface has no defects but those named."}, "known_errors": ["Against 87 measured barriers on flat faces, mostly of metals, r²SCAN+rVV10's median error is 26% (0.08 eV), more often too high than too low, which misses our mark of 20%. Between cases that share an adatom or a substrate and differ by over 0.1 eV, it has the right order in 169 of 186 pairs, with a mean error of 47% of the mean difference. The measurements have errors too, and those of different laboratories sometimes differ severalfold. Only 9 of them aren't on metals (Ge(001), Si(001), TiO2(110), graphene), and there the median error is 31% (0.09 eV), or 26% in PBEsol.", "Against 26 measured adsorption energies of metal atoms, nearly all on metals, r²SCAN+rVV10's median error is 26% (0.53 eV; always guessing the measured median gives 15%), and it binds too strongly in 21. That misses our mark of 10%.", "A harder search from other starts, begun on another potential, was made for 19 random cases of this sort (4 slower ones, on the less symmetric faces above all, had not ended, and may do worse). It changed 1 of 18 barriers by over 0.03 eV (+0.12 eV), and 3 more had a value in only one of the searches. Rearranged structures are only met by chance, and it met one over 0.1 eV below the usual search's lowest in 4 of those cases. In one its lowest site was 0.1 eV (3%) lower.", "Thicker or wider slabs of this sort weren't tried with an adatom."], "meanings": "An adsorption energy is from the clean slab and the free atom, and is negative where the atom binds. A barrier for hopping is the highest saddle on the lowest route that was found from the adatom's lowest site to a copy of it, less that site's energy. A structure counts as rearranged, and not as a site, if an atom of the slab has left its place, or if the adatom lies over 2 Å below where it would touch the slab from above (by covalent radii).", "energies_eV": {"barrier for hopping, in the easiest direction": {"r²SCAN+rVV10": 1.317, "rev-vdW-DF2": 1.188, "RPBE": 1.402}, "adsorption energy": {"r²SCAN+rVV10": -6.217, "rev-vdW-DF2": -6.271, "RPBE": -5.93}}, "agreement_between_methods": ["The barrier for hopping spans 0.214 eV among these 3 methods, or 16% of their mean size.", "The adsorption energy spans 0.341 eV among these 3 methods, or 6% of their mean size.", "They agree on the sign of each energy that more than one of them gives."], "rates_per_second": {"about": "At 25, 100, 250 and 400 °C, for crossing one copy of that saddle from the site that its barrier counts from, by transition-state theory with no tunnelling or recrossing. Every method takes r²SCAN+rVV10's prefactors, which treat the adatom alone, on a held slab, as a quantum harmonic oscillator. The prefactors haven't been checked against measurements, and an error of 0.1 eV in a barrier changes a rate 49-fold at 25 °C and 5.6-fold at 400 °C.", "hopping, in the easiest direction": {"prefactor": "7.9e12, 7.1e12, 6.4e12, 6.1e12 (from vibrations of 5.8, 5.8 and 27.4 THz at the site, and 8.7 and 18.8 THz across the saddle)", "r²SCAN+rVV10": "4.3e-10, 1.2e-5, 1.3e0, 8.4e2", "rev-vdW-DF2": "6.6e-8, 6.4e-4, 2.3e1, 7.8e3", "RPBE": "1.6e-11, 8.2e-7, 2.0e-1, 1.9e2", "fastest_over_slowest": "4.1e3, 7.8e2, 1.2e2, 40"}}, "routes_in_r²SCAN+rVV10": {"barrier for hopping, in the easiest direction": "Routes of this height span the whole plane. On the corrected potential one of them has 2 moves, of 1.7 and 1.8 Å, and advances by (-3.2, 0.0) Å."}, "sites_and_saddles_in_r²SCAN+rVV10": {"lowest site": {"nearest_neighbours_A": "1 Ta at 1.73", "height_over_the_clean_slab's_outermost_atom_A": 2.17, "most_displaced_atom_of_the_slab": "Ta, by 0.62 Å", "adatom's_Bader_charge_e": -0.98, "adatom's_Hirshfeld_moment_muB": 0.0, "change_in_the_work_function_eV": 0.9, "atoms_around_the_adatom_A": "O 0.00 0.00 0.00; Ta 0.00 0.00 -1.73; C 1.59 -1.58 -2.19; C -1.59 -1.58 -2.19; C 1.58 1.59 -2.19; C -1.59 1.59 -2.19; Ta 0.00 -3.15 -2.35; Ta 3.15 0.00 -2.35; Ta -3.15 0.00 -2.35; Ta 0.00 3.15 -2.35"}, "saddle of the hop": {"energy_over_the_lowest_site_eV": 1.317, "nearest_neighbours_A": "1 Ta at 1.88", "height_over_the_clean_slab's_outermost_atom_A": 1.51, "most_displaced_atom_of_the_slab": "Ta, by 0.31 Å", "adatom's_Bader_charge_e": -1.09, "adatom's_Hirshfeld_moment_muB": 0.0, "change_in_the_work_function_eV": 0.45, "adatom's_rough_share_of_the_motion_along_the_path": 0.74, "atoms_around_the_adatom_A": "O 0.00 0.00 0.00; Ta 1.27 0.00 -1.40; Ta -1.74 0.00 -1.53; C -0.23 -1.71 -1.68; C -0.23 1.71 -1.68; C 2.90 1.57 -1.49; C 2.90 -1.57 -1.49; Ta 1.35 -3.17 -1.71; Ta 1.35 3.17 -1.71; C 1.35 0.00 -3.71; C -3.35 -1.56 -1.49; C -3.35 1.56 -1.49; Ta -1.80 -3.17 -1.70; Ta -1.80 3.17 -1.70; C -1.79 0.00 -3.69; Ta -0.21 -1.54 -3.82; Ta -0.21 1.54 -3.82"}, "other site 1": {"energy_over_the_lowest_site_eV": 1.283, "nearest_neighbours_A": "2 Ta at 2.03", "height_over_the_clean_slab's_outermost_atom_A": 1.4, "most_displaced_atom_of_the_slab": "C, by 0.24 Å", "adatom's_Bader_charge_e": -1.11, "adatom's_Hirshfeld_moment_muB": 0.0, "change_in_the_work_function_eV": 0.37, "atoms_around_the_adatom_A": "O 0.00 0.00 0.00; Ta 0.00 1.50 -1.37; Ta 0.00 -1.50 -1.37; C 1.74 0.00 -1.57; C -1.74 0.00 -1.57; C 1.56 3.12 -1.37; C -1.56 3.12 -1.37; C 1.56 -3.12 -1.37; C -1.56 -3.12 -1.37; Ta 3.18 1.58 -1.59; Ta -3.18 1.58 -1.59; Ta 3.18 -1.58 -1.59; Ta -3.18 -1.58 -1.59; C 0.00 -1.57 -3.58; C 0.00 1.57 -3.58; Ta 1.55 0.00 -3.69; Ta -1.55 0.00 -3.69"}}, "clean_surface": {"work_function_eV": {"r²SCAN+rVV10": 3.59, "rev-vdW-DF2": 3.88, "RPBE": 3.41}, "top_layer's_d_band_centre_from_the_Fermi_level_eV": {"r²SCAN+rVV10": {"Ta": 0.7}}}, "free_atom": {"moment_muB": {"r²SCAN+rVV10": 2.0, "rev-vdW-DF2": 2.0, "RPBE": 2.0}}, "run_times": ["r²SCAN+rVV10 relaxation of a clean slab (72 atoms): 499 s on 16 vCPUs (AMD EPYC).", "search for sites and paths on the learned potential PET-MAD-S v1.6.0 (73 atoms): 87 s on 8 vCPUs (AMD EPYC).", "r²SCAN+rVV10 single points that steer the search in the DFT code, 2 runs (73 atoms): 178 to 295 s each on 16 vCPUs (AMD EPYC).", "search for sites and paths on the learned potential PET-MAD-S v1.6.0, corrected to the DFT points so far, 2 runs (73 atoms): 159 to 249 s each on 8 vCPUs (AMD EPYC).", "r²SCAN+rVV10 points that settle a minimum, and its search for lower states, in the DFT code, 2 runs (73 atoms): 966 to 1,358 s each on 16 vCPUs (Intel Xeon).", "r²SCAN+rVV10 points that settle a saddle, and its search for lower states, in the DFT code (73 atoms): 724 s on 16 vCPUs (AMD EPYC).", "r²SCAN+rVV10 single point of a clean slab, with the search for lower states, in the DFT code (72 atoms): 703 s on 16 vCPUs (AMD EPYC).", "r²SCAN+rVV10 states of a free atom in the DFT code (1 atoms): 51 s on 8 vCPUs (AMD EPYC).", "r²SCAN+rVV10 single points for the adatom's vibrations in the DFT code, 2 runs (73 atoms): 395 to 1,399 s each on 16 vCPUs (AMD EPYC, Intel Xeon).", "rev-vdW-DF2 relaxation of a clean slab, 2 runs (72 atoms): 44 to 298 s each on 16 vCPUs (AMD EPYC).", "rev-vdW-DF2 single point of a clean slab, with the search for lower states, in the DFT code (72 atoms): 810 s on 16 vCPUs (AMD EPYC 9755).", "rev-vdW-DF2 states of a free atom in the DFT code (1 atoms): 38 s on 8 vCPUs (AMD EPYC).", "rev-vdW-DF2 points that settle a minimum, and its search for lower states, in the DFT code (73 atoms): 993 s on 16 vCPUs (Intel Xeon).", "rev-vdW-DF2 points that settle a saddle, and its search for lower states, in the DFT code (73 atoms): 586 s on 16 vCPUs (AMD EPYC).", "RPBE relaxation of a clean slab, 2 runs (72 atoms): 25 to 300 s each on 16 vCPUs (AMD EPYC).", "RPBE single point of a clean slab, with the search for lower states, in the DFT code (72 atoms): 546 s on 16 vCPUs (Intel Xeon 6975P-C).", "RPBE states of a free atom in the DFT code (1 atoms): 16 s on 8 vCPUs (AMD EPYC).", "RPBE points that settle a minimum, and its search for lower states, in the DFT code (73 atoms): 836 s on 16 vCPUs (Intel Xeon).", "RPBE points that settle a saddle, and its search for lower states, in the DFT code (73 atoms): 1,259 s on 16 vCPUs (Intel Xeon)."]}